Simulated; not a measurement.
{"formula": "Rh5Zn4Ga", "space_group": "P4/mmm", "property": "orbital make-up of the electronic states", "method": {"name": "r²SCAN, with Löwdin's projections of the states", "program": "our DFT code", "known_error": "In our tests on 61 crystals, our DFT code and VASP agreed within 0.05 eV on a centre and 1 point on a share nine times in ten, but another choice of orbitals often changes a share by 10 to 60% of itself, and typically moves a centre by 0.1 eV, or by 0.3 for an early metal's d and 0.7 for a metal's p."}, "notes": ["Our DFT code projects the states on free atoms' orbitals, made orthogonal by Löwdin's method, and our own script averages over energy, so counts and shares are approximate.", "A shell's centre is the mean energy of the middle 80% of its filled states, over all its element's atoms, and its marks are the means around their 10% and 90% points. Its count includes its share of the bonds, so a formally empty shell has one too.", "In our tests against measurement (in arXiv:1505.05245 and arXiv:2007.11150), r²SCAN put the d states of Zn and Cd 1.6 to 3.2 eV too high.", "Energies are from the Fermi level, and states are counted down to −12 eV, or −17 for Zn 3d, Ga 4s and Ga 4p. A shell may have gaps between its marks, so its centre is a mean and needn't be a level. Weight in a distant band can pull a mark far out, and the centre too.", "Densities of states are of both spins, and are converged to about 5%, except beside narrow peaks and in dips. Those at the Fermi level are averaged over about 0.1 eV, so beside a steep edge they take in its tail.", "The rest of the states lies in shells that aren't named, such as most elements' outer s, or in no orbital, as between the atoms. Most metals' empty p shells aren't projected on, so their neighbours' counts and shares take in part of that weight."], "values": {"filled_shells": {"Rh 4d": {"electrons_per_atom": 8.6, "centre_eV": -2.09, "lower_mark_eV": -4.8, "upper_mark_eV": -0.5}, "Zn 3d": {"electrons_per_atom": 10.0, "centre_eV": -6.74, "lower_mark_eV": -7.1, "upper_mark_eV": -5.8}, "Ga 4s": {"electrons_per_atom": 1.0, "centre_eV": -7.47, "lower_mark_eV": -9.7, "upper_mark_eV": -3.8}, "Ga 4p": {"electrons_per_atom": 2.2, "centre_eV": -4.13, "lower_mark_eV": -7.8, "upper_mark_eV": -1.1}}, "states_at_the_fermi_level_per_eV_per_atom": 0.38, "mean_states_per_eV_per_atom_in_ranges_from_the_fermi_level": {"−1.5 to 0 eV": 1.21, "−0.3 to 0 eV": 0.61, "0 to 0.3 eV": 0.35, "0 to 1.5 eV": 0.24}, "shares_at_the_fermi_level_percent": {"Rh 4d": 75, "Ga 4p": 4, "Zn 3d": 2, "the rest": 18}, "states_at_the_fermi_level_per_eV_per_atom_of_its_element": {"Rh 4d": 0.57, "Zn 3d": 0.02, "Ga 4s": 0.017, "Ga 4p": 0.14}}, "structure": {"cell": {"a": 2.986, "c": 14.936}, "sites": [["Rh", "1a", 0, 0, 0], ["Rh", "2g", 0, 0, 0.1998], ["Rh", "2g", 0, 0, 0.402], ["Zn", "2h", 0.5, 0.5, 0.0999], ["Zn", "2h", 0.5, 0.5, 0.2981], ["Ga", "1d", 0.5, 0.5, 0.5]], "relaxed_in": "r²SCAN", "starting_structure": "a calculated one from the Alexandria database"}, "ground_state": {"method": "r²SCAN", "program": "our DFT code", "energy_above_hull_meV_per_atom": 11, "magnetic_order": "none"}, "notes_on_the_results": {"notes": ["Within 1.5 eV of the Fermi level the density of states, per eV and atom and averaged over about 0.1 eV, is highest (1.58) at −0.95 eV. Within 1.5 eV of the Fermi level it is lowest (0.15) at +1.00 eV."]}, "run_times": {"this_property": ["Our DFT code, r²SCAN single point with density of states (10 atoms, 432 k-points, 2,420-point k-mesh for the density of states): 18 s on 16 vCPUs (AMD EPYC)."]}}